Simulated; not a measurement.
{"formula": "Ti3TaSn2C2", "space_group": "P3m1", "property": "relaxed structure and formation energy", "method": {"name": "r²SCAN", "program": "dft", "known_error": "On alloys and other crystals with few anions or none in our tests, it missed measured formation enthalpies by 0.05 eV per atom and volumes by 1.5% on average. Its competing phases and elements may have used any of our builds. Put on one zero, their energies agreed within 0.13 meV per atom in nine of ten, but about one magnetic run in fifty ended in another state."}, "notes": ["A learned potential took the relaxation's first steps, and DFT finished it. No distortion of lower symmetry was looked for, except any that an order of spins or orbitals brings, so the crystal may be unstable against one.", "The values with spin–orbit coupling rest on a further run, with no atom moved. All the others leave it out.", "The hull is built from a list of measured and predicted phases of these elements, in the same method. Most of those were relaxed by a learned potential and then loosely by DFT, which in a few left the potential's cell as it was.", "In our tests the cohesive energies of 22 transition metals missed by 0.4 eV per atom on average, and a compound carries its elements' errors in proportion.", "The states at the Fermi level are averaged over about 0.1 eV.", "A label such as Ti1 counts that element's sites, in the structure's order.", "Our list of phases has no other structure of this formula, so none was compared.", "r²SCAN puts grey tin, the reference for Sn, about 0.1 eV per atom too far below white tin, the metal (against the real difference in Mehl et al., arXiv:2010.07168). So a metal's formation energy can be about 0.1 eV too high for each Sn atom, as our fit to measured intermetallics also finds, with a wide scatter. That changes its energy above the hull only where elemental Sn is a competing phase."], "values": {"formation_energy_eV_per_atom": -0.707, "energy_above_hull_meV_per_atom": 24, "cohesive_energy_eV_per_atom": 6.18, "band_gap_eV": 0.0, "states_at_fermi_level_per_eV_per_atom": 0.46, "unenhanced_sommerfeld_coefficient_mJ_per_K2_per_mol_of_atoms": 1.08, "density_g_per_cm3": 8.11, "volume_Å3_per_atom": 15.0, "magnetic_order": "none", "formation_energy_with_spin_orbit_eV_per_atom": -0.707, "band_gap_with_spin_orbit_eV": 0.0, "states_at_fermi_level_with_spin_orbit_per_eV_per_atom": 0.46, "dimensions_of_bonding": 3, "is_polar": true, "nearest_neighbours_Å": {"Ti–C": 2.14, "Ta–C": 2.2, "Ti–Sn": 2.94}, "neighbours": {"Ti1": "3 C at 2.14 Å, 3 Sn at 2.94 Å, 3 Ta at 2.97 Å and 6 Ti at 3.16 Å", "Ti2 and Ti3": "3 C at 2.14 Å, 9 Ti at 2.88 to 3.16 Å and 3 Sn at 2.94 to 2.95 Å", "Ta": "3 C at 2.20 Å, 3 Ti at 2.97 Å, 3 Sn at 2.97 Å and 6 Ta at 3.16 Å", "Sn1": "3 Ti at 2.94 Å, 3 Ta at 2.97 Å and 6 Sn at 3.16 Å [anticuboctahedron]", "Sn2": "6 Ti (3 at 2.94 and 3 at 2.95 Å) and 6 Sn at 3.16 Å [anticuboctahedron]", "C1": "6 Ti at 2.14 Å [CTi₆ octahedron, angles 85 to 96°]", "C2": "3 Ti at 2.14 Å and 3 Ta at 2.20 Å [CTi₃Ta₃ octahedron, angles 86 to 95°]"}, "lowest_mixture_of_other_formulas": [{"formula": "Ti2SnC", "space_group": "P6_3/mmc", "share_of_atoms": 0.75, "formation_energy_eV_per_atom": -0.8, "structure_is_from": "the Materials Project"}, {"formula": "Ta2C", "space_group": "P-3m1", "share_of_atoms": 0.188, "formation_energy_eV_per_atom": -0.698, "structure_is_from": "the Materials Project"}, {"formula": "Sn", "share_of_atoms": 0.062}], "energy_above_that_mixture_meV_per_atom": 24}, "structure": {"cell": {"a": 3.165, "c": 13.833}, "sites": [["Ti", "1a", 0, 0, 0], ["Ti", "1a", 0, 0, 0.3345], ["Ti", "1b", "1/3", "2/3", 0.495], ["Ta", "1b", "1/3", "2/3", 0.8311], ["Sn", "1a", 0, 0, 0.6616], ["Sn", "1b", "1/3", "2/3", 0.1669], ["C", "1c", "2/3", "1/3", 0.4146], ["C", "1c", "2/3", "1/3", 0.9197]], "relaxed_in": "r²SCAN", "before_relaxation": {"source": "a calculated one from the Open Quantum Materials Database", "space_group": "P3m1", "cell": {"a": 3.177, "c": 13.887}, "sites": [["Ti", "1a", 0, 0, 0], ["Ti", "1a", 0, 0, 0.3348], ["Ti", "1b", "1/3", "2/3", 0.4946], ["Ta", "1b", "1/3", "2/3", 0.8319], ["Sn", "1a", 0, 0, 0.6611], ["Sn", "1b", "1/3", "2/3", 0.1671], ["C", "1c", "2/3", "1/3", 0.4146], ["C", "1c", "2/3", "1/3", 0.9197]]}}, "notes_on_the_results": {"notes": ["Through its 3 C, Ti1 shares edges with 3 Ta, and corners with 6 Ti (Ti–C–Ti 95°) and 3 Ta. Through their 3 C, Ti2 and Ti3 each share edges with 3 Ti, and corners with 9 Ti (Ti–C–Ti 95 to 180°). Through its 3 C, Ta shares edges with 3 Ti, and corners with 3 Ti and 6 Ta (Ta–C–Ta 92°). That count leaves out Sn.", "The formation energy is relative to ω-Ti (lower in r²SCAN than its usual form), bcc Ta, grey Sn and graphite.", "No lower state came from starting with parallel spins."]}, "run_times": {"relaxation_and_ground_state": ["The learned potential PET-MAD, first guess at the structure, which DFT may not use (8 atoms): 15 s on 4 vCPUs (AMD EPYC).", "r²SCAN single point, 5 runs (8 atoms): from 9 s (288 k-points, light settings) to 29 s (972 k-points) on 4 vCPUs (AMD EPYC), summing to 80 s.", "r²SCAN relaxation (8 atoms, 432 k-points, 5 steps): 10 s on 16 vCPUs (AMD EPYC).", "r²SCAN single point with band energies (8 atoms, 441 k-points, bands at 192 k-points): 12 s on 16 vCPUs (AMD EPYC).", "r²SCAN single point with density of states (8 atoms, 225 k-points, 1,800-point k-mesh for the density of states): 26 s on 4 vCPUs (AMD EPYC).", "r²SCAN+SOC single point with density of states (8 atoms, 225 k-points, 1,800-point k-mesh for the density of states): 22 s on 16 vCPUs (AMD EPYC).", "Together these used 20 vCPU-minutes."]}}